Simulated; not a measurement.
{"formula": "SrSe", "space_group": "Fm-3m", "property": "relaxed structure and ground state", "method": {"name": "B3LYP", "program": "dft", "in_general": "The crystal is relaxed with density functional theory in a plane-wave PAW code, using B3LYP, a hybrid functional that was fitted to molecules, with a fifth of exact exchange, with spin. DFT starts from a learned potential's guess (PET-MAD or PET-OMat) where that lies near the starting structure, and from the starting structure too where the guess goes far. A few collinear magnetic orders are tried wherever a moment survives, and the relaxation keeps the starting symmetry unless such an order lowers it. All this is at 0 K, for perfectly ordered crystals, without zero-point energy, spin–orbit coupling, a Hubbard U or long-range dispersion forces. Here r²SCAN relaxes each crystal first and searches its magnetic orders. B3LYP then relaxes it again on a coarser k-mesh, and its energy is corrected to the usual mesh by the change that r²SCAN shows between the two. In HSE06, where we tested it, that leaves an error of about 2 meV per atom in an insulator, and up to 20 in a metal. Where both functionals give a crystal no moments and a gap of over 0.15 eV, and r²SCAN shows that the coarser mesh displaces its structure, that is corrected in the same way."}, "values": {"volume_Å3_per_atom": 32.01, "density_g_per_cm3": 4.32, "formation_energy_eV_per_atom": -2.372, "band_gap_eV": 3.66, "least_direct_gap_eV": 4.17, "magnetic_order": "none"}, "structure": {"cell": {"a": 6.35}, "sites": [["Sr", "4a", 0, 0, 0], ["Se", "4b", 0.5, 0.5, 0.5]], "relaxed_in": "B3LYP", "starting_structure": "a measured one from the Crystallography Open Database", "before_relaxation": {"space_group": "Fm-3m", "cell": {"a": 6.23}, "sites": [["Sr", "4a", 0, 0, 0], ["Se", "4b", 0.5, 0.5, 0.5]]}}, "measured": ["Measured at an unlisted temperature: a = 6.230 Å (Wyckoff, Crystal Structures, volume 1, 1963; COD 9008729). The relaxed volume is 5.9% larger."], "notes_on_the_results": {"notes": ["Relaxed SrSe: space group Fm-3m, 2 atoms in the primitive cell, 32.01 Å³ per atom, 4.32 g/cm³", "Neighbours: Sr has 6 Se at 3.17 Å [SrSe₆ octahedron]. Se has 6 Sr at 3.17 Å.", "Formation energy: −2.372 eV per atom, from fcc Sr (space group Fm-3m) and trigonal Se (space group P3_121).", "Magnetism: no moments.", "r²SCAN had relaxed the crystal to 30.89 Å³ per atom.", "Band gap (B3LYP): 3.66 eV, indirect, from Γ to X. The least direct gap is 4.17 eV, at Γ. On this structure r²SCAN's gap is 2.74 eV, and its least direct gap is 3.31 eV."]}, "run_times": {"this_calculation": ["r²SCAN single point, 4 runs (2 atoms): from 1 s (5×5×5 k-mesh) to 3 s (5×5×5 k-mesh, spin-polarised) on 4 vCPUs (Intel Xeon), summing to 8 s.", "r²SCAN relaxation (2 atoms, 5×5×5 k-mesh, 3 steps): 3 s on 4 vCPUs (Intel Xeon 6975P-C).", "B3LYP relaxation (2 atoms, 5×5×5 k-mesh, 4 steps): 14 s on 16 vCPUs (Intel Xeon).", "r²SCAN single point with band energies, 3 runs (2 atoms, 5×5×5 k-mesh): from 1 s (bands at 12 k-points) to 2 s (bands at 6 k-points) on 4 vCPUs (Intel Xeon), summing to 5 s.", "B3LYP single point with band energies (2 atoms, 5×5×5 k-mesh, bands at 1 k-point): 4 s on 16 vCPUs (Intel Xeon).", "Together these used 5.9 vCPU-minutes."]}}